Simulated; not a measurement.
{"material": "I4/mcm Mo₂B(001) on Im-3m Mo(110)", "family": "joints between two conductors", "design": {"substrate": "Mo", "film": "Mo2B", "fit": 1}, "method": "One abrupt interface between two stoichiometric slabs in vacuum, at 0 K, with the film strained to the substrate. Indices are on the axes of each space group's standard setting. Each crystal was relaxed beforehand in r²SCAN+rVV10 in VASP. The learned potential PET-MAD ranked its faces and endings, and with D3 chose the arrangement, and but for magnetic metals and some other magnets set the film's thinning and inner displacements and each slab's far face, which DFT holds as they are. r²SCAN+rVV10 in our DFT code (PAW, 480 eV, dipole correction) relaxed up to 6 Å on each side of the interface, and the same atoms of each slab alone, for up to three pairs of endings. The values are those of the pair with the highest work of separation less the cost of its two cuts, which is the potential's less what the bare slabs gain in DFT.", "check_against_measurements": {"summary": "The works were compared with published values for 30 pairs. The 6 pairs of solid elements, whose values rest on estimated surface energies, were 0.27 J/m² off (root mean square), but the 24 of a metal on a carbide, nitride or boride, mostly measured as liquid drops and then raised by 28% (the median by which the solid metals' calculated surface energies exceed their liquids' measured surface tensions), were 1.3 J/m² too high on average, and their differences hardly beat predicting none (1.15 against 1.26 J/m²). The work functions of 41 faces, nearly all of elements, were 0.31 eV off, and 0.11 eV too low on average. Works between other compounds, and the distance, are unchecked. About a fifth of the library was added after this comparison: most of its magnets, ordered alloys and semimetals, every crystal of over 24 atoms, and those with Pr, Nd or a noble gas.", "properties": {"work of separation": {"bar": "missed, with an error in a change of 1.18 J/m², against a bar of 0.45 and 1.44 for predicting no change", "least_change_taken_as_resolved": "1.45 J/m²"}, "contact potential": {"bar": "missed, with an error in a change of 0.41 eV, against a bar of 0.30 and 0.82 for predicting no change", "least_change_taken_as_resolved": "0.45 eV"}}}, "warnings": ["Nothing tests how far the two crystals would react in time, or whether this interface could be grown. Other faces, endings or oxygen contents can give very different values."], "substrate": {"formula": "Mo", "space_group": "Im-3m", "lattice_lengths_A": [3.149, 3.149, 3.149], "face": "(110)", "cells_in_the_ending": 1, "outer_planes_before_relaxing": "Mo, Mo at 2.2 Å", "bare_work_function_eV": 4.67}, "film": {"formula": "Mo2B", "space_group": "I4/mcm", "lattice_lengths_A": [5.533, 5.533, 4.753], "face": "(001)", "cells_in_the_ending": 1, "outer_planes_before_relaxing": "B, Mo₄ at 1.2 Å, B₂ at 2.4 Å (the cut goes through a plane of B₂, and leaves it partly filled, with B)", "on_the_relaxed_bare_face": "each element's outermost atom lies at a depth of 0.0 Å for B and 0.7 Å for Mo", "note": "The lattice lengths are the unstrained crystal's, and the bare levels the strained film's.", "bare_work_function_eV": 5.0}, "fit": "2 cells of Mo₂B(001) on 9 of Mo(110), with [110] along [1-12], in 63.1 Å² and 114 atoms; the film is strained by +4.5% and −1.4% in the plane and −1.1% along its normal", "values": {"work_of_separation_J_per_m2": 5.96, "shortest_distance_across_A": 2.21, "contact_potential_eV": 0.33}, "standard_errors": {}, "definitions": {"work_of_separation_J_per_m2": "The energy to part the interface into two relaxed slabs, with the film still strained.", "shortest_distance_across_A": "The shortest distance between an atom of the substrate and one of the film.", "contact_potential_eV": "The film's work function less the substrate's, on the bare faces that join."}, "search": ["the learned potential PET-MAD, with D3's dispersion, relaxed 48 placings of 3 pairs of endings, and has a work of separation of 6.19 J/m² for this one", "Mo₂B ends, before relaxing and in one cell of its face, in B, Mo₄ at 1.2 Å, B₂ at 2.4 Å (the cut goes through a plane of B₂, and leaves it partly filled, with B)"], "other_endings": ["in the same DFT with Mo₂B ending in Mo₄, B₂ at 1.2 Å, Mo₄ at 2.4 Å, which ranks 0.25 J/m² behind: contact potential +0.21 eV and work of separation 5.71 J/m², with a bare work function of 4.88 eV for Mo₂B and Mo–Mo nearest across (its joined cell's furthest atom, of Mo, moved 0.10 Å)", "in the same DFT with Mo₂B ending in B₂, Mo₄ at 1.2 Å, B₂ at 2.4 Å, which ranks 0.60 J/m² behind: contact potential +0.50 eV and work of separation 5.36 J/m², with a bare work function of 5.17 eV for Mo₂B and B–Mo nearest across (its joined cell's furthest atom, of B, moved 0.99 Å)"], "bonding": "shortest distance across 2.21 Å (B–Mo, the film's atom first); contacts within 1.17 times their covalent radii and 0.7 Å of both atoms' shortest: B–Mo 9.5 per nm² at 2.21–2.41 Å, Mo–Mo 34.9 per nm² at 2.64–3.34 Å", "structure": {"cell_A": [[0.0, 7.713, 0.0], [-8.181, 0.0, 0.0], [0.0, 0.0, 38.4]], "symbols": "Mo Mo Mo Mo Mo Mo Mo Mo Mo Mo Mo Mo Mo Mo Mo Mo Mo Mo Mo Mo Mo Mo Mo Mo Mo Mo Mo Mo Mo Mo Mo Mo Mo Mo Mo Mo Mo Mo Mo Mo Mo Mo Mo Mo Mo Mo Mo Mo Mo Mo Mo Mo Mo Mo B Mo Mo Mo Mo B B Mo Mo Mo Mo B B Mo Mo Mo Mo B B Mo Mo Mo Mo B B Mo Mo Mo Mo B B Mo Mo Mo Mo B B Mo Mo Mo Mo B B Mo Mo Mo Mo B B Mo Mo Mo Mo B B Mo Mo Mo Mo B", "substrate_atoms": 54, "positions_from_the_learned_potential_A": [[-4.55, 1.29, 7.52], [-5.45, 7.71, 9.64], [-4.54, 1.29, 11.86], [-5.45, 7.71, 14.07], [-4.56, 1.32, 16.28], [-5.46, 0.04, 18.5], [-5.45, 3.86, 7.52], [-6.36, 2.57, 9.64], [-5.45, 3.86, 11.86], [-6.37, 2.57, 14.07], [-5.46, 3.86, 16.3], [-6.36, 2.53, 18.5], [-6.36, 6.43, 7.52], [-7.27, 5.14, 9.64], [-6.36, 6.43, 11.86], [-7.27, 5.14, 14.08], [-6.36, 6.43, 16.3], [-7.27, 5.08, 18.55], [-1.82, 1.29, 7.52], [-2.73, 7.71, 9.64], [-1.82, 1.29, 11.86], [-2.72, 7.71, 14.08], [-1.82, 1.29, 16.28], [-2.76, 0.09, 18.41], [-2.73, 3.86, 7.52], [-3.64, 2.57, 9.64], [-2.73, 3.86, 11.86], [-3.64, 2.58, 14.08], [-2.74, 3.87, 16.32], [-3.65, 2.69, 18.58], [-3.64, 6.43, 7.52], [-4.54, 5.14, 9.64], [-3.64, 6.43, 11.86], [-4.54, 5.14, 14.08], [-3.63, 6.43, 16.29], [-4.55, 5.21, 18.55], [-7.27, 1.29, 7.52], [-0.0, 7.71, 9.64], [-7.27, 1.29, 11.86], [-0.0, 7.71, 14.08], [-7.26, 1.26, 16.27], [-8.17, 7.59, 18.58], [-0.0, 3.86, 7.52], [-0.91, 2.57, 9.64], [0.0, 3.86, 11.86], [-0.91, 2.57, 14.08], [-0.01, 3.85, 16.29], [-0.87, 2.48, 18.41], [-0.91, 6.43, 7.52], [-1.82, 5.14, 9.64], [-0.91, 6.43, 11.86], [-1.82, 5.14, 14.08], [-0.9, 6.41, 16.32], [-1.82, 5.14, 18.58], [-7.96, 3.21, 30.88], [-1.79, 2.62, 30.17], [-5.94, 3.8, 30.17], [-7.34, 1.24, 30.17], [-0.4, 5.19, 30.17], [-3.87, 3.21, 28.92], [-7.96, 3.21, 29.13], [-5.96, 2.6, 27.91], [-1.77, 3.82, 27.9], [-7.3, 5.09, 27.89], [-0.43, 1.33, 27.88], [-7.96, 3.21, 26.51], [-3.87, 3.21, 26.91], [-1.88, 2.6, 25.53], [-5.85, 3.83, 25.53], [-7.3, 1.21, 25.53], [-0.43, 5.22, 25.53], [-3.87, 3.2, 24.15], [-7.95, 3.21, 24.56], [-5.97, 2.58, 23.18], [-1.76, 3.84, 23.2], [-7.28, 5.09, 23.21], [-0.44, 1.36, 23.19], [-7.93, 3.24, 21.87], [-3.88, 3.18, 22.23], [-1.82, 2.69, 20.85], [-5.81, 3.82, 20.84], [-7.35, 1.24, 20.79], [-0.4, 5.28, 20.93], [-7.89, 3.32, 20.07], [-3.87, 7.07, 30.88], [-5.88, 6.48, 30.17], [-1.85, 7.66, 30.17], [-3.25, 5.1, 30.17], [-4.49, 1.33, 30.17], [-7.96, 7.07, 28.92], [-3.87, 7.07, 29.13], [-1.87, 6.46, 27.91], [-5.86, 7.68, 27.9], [-3.21, 1.24, 27.89], [-4.52, 5.19, 27.88], [-3.87, 7.07, 26.51], [-7.96, 7.07, 26.91], [-5.97, 6.46, 25.53], [-1.76, 7.68, 25.53], [-3.21, 5.07, 25.53], [-4.52, 1.36, 25.53], [-7.95, 7.08, 24.15], [-3.87, 7.07, 24.56], [-1.88, 6.45, 23.2], [-5.85, 7.7, 23.18], [-3.2, 1.21, 23.18], [-4.54, 5.2, 23.22], [-3.89, 7.04, 21.87], [-7.94, 7.1, 22.23], [-6.01, 6.46, 20.84], [-1.83, 7.59, 20.86], [-3.24, 5.0, 20.93], [-4.48, 1.33, 20.79], [-3.93, 6.96, 20.07]], "relaxed_positions_A": [[-4.55, 1.29, 7.52], [-5.45, 7.71, 9.64], [-4.54, 1.29, 11.86], [-5.45, 7.71, 14.08], [-4.55, 1.31, 16.29], [-5.48, 0.03, 18.5], [-5.45, 3.86, 7.52], [-6.36, 2.57, 9.64], [-5.45, 3.86, 11.86], [-6.36, 2.57, 14.08], [-5.46, 3.86, 16.29], [-6.34, 2.54, 18.5], [-6.36, 6.43, 7.52], [-7.27, 5.14, 9.64], [-6.36, 6.43, 11.86], [-7.28, 5.14, 14.08], [-6.36, 6.42, 16.29], [-7.27, 5.08, 18.54], [-1.82, 1.29, 7.52], [-2.73, 7.71, 9.64], [-1.82, 1.29, 11.86], [-2.72, 7.71, 14.08], [-1.82, 1.29, 16.25], [-2.75, 0.09, 18.41], [-2.73, 3.86, 7.52], [-3.64, 2.57, 9.64], [-2.73, 3.86, 11.86], [-3.64, 2.58, 14.08], [-2.74, 3.87, 16.32], [-3.65, 2.67, 18.59], [-3.64, 6.43, 7.52], [-4.54, 5.14, 9.64], [-3.64, 6.43, 11.86], [-4.54, 5.14, 14.08], [-3.63, 6.43, 16.29], [-4.55, 5.2, 18.54], [-7.27, 1.29, 7.52], [0.0, 7.71, 9.64], [-7.27, 1.29, 11.86], [-0.0, 7.71, 14.08], [-7.26, 1.26, 16.29], [-8.17, 7.61, 18.59], [-0.0, 3.86, 7.52], [-0.91, 2.57, 9.64], [0.0, 3.86, 11.86], [-0.91, 2.57, 14.08], [-0.0, 3.86, 16.29], [-0.89, 2.48, 18.41], [-0.91, 6.43, 7.52], [-1.82, 5.14, 9.64], [-0.91, 6.43, 11.86], [-1.82, 5.14, 14.08], [-0.9, 6.42, 16.32], [-1.82, 5.14, 18.57], [-7.96, 3.21, 30.93], [-1.79, 2.62, 30.21], [-5.94, 3.8, 30.21], [-7.34, 1.24, 30.21], [-0.4, 5.18, 30.21], [-3.87, 3.21, 28.96], [-7.95, 3.21, 29.17], [-5.96, 2.6, 27.95], [-1.77, 3.82, 27.95], [-7.3, 5.09, 27.93], [-0.43, 1.33, 27.93], [-7.96, 3.21, 26.56], [-3.87, 3.21, 26.96], [-1.88, 2.6, 25.58], [-5.85, 3.82, 25.57], [-7.3, 1.21, 25.58], [-0.43, 5.22, 25.57], [-3.87, 3.2, 24.18], [-7.95, 3.21, 24.62], [-5.98, 2.59, 23.21], [-1.75, 3.83, 23.23], [-7.29, 5.08, 23.25], [-0.44, 1.38, 23.22], [-7.94, 3.24, 21.89], [-3.89, 3.17, 22.24], [-1.81, 2.66, 20.88], [-5.8, 3.83, 20.86], [-7.34, 1.23, 20.8], [-0.38, 5.3, 20.94], [-7.88, 3.33, 20.07], [-3.87, 7.07, 30.93], [-5.88, 6.48, 30.21], [-1.85, 7.65, 30.21], [-3.25, 5.1, 30.21], [-4.49, 1.33, 30.21], [-7.96, 7.07, 28.96], [-3.86, 7.07, 29.17], [-1.87, 6.46, 27.95], [-5.86, 7.68, 27.95], [-3.21, 1.23, 27.93], [-4.52, 5.19, 27.93], [-3.86, 7.07, 26.56], [-7.96, 7.07, 26.96], [-5.97, 6.45, 25.58], [-1.76, 7.68, 25.57], [-3.21, 5.07, 25.58], [-4.52, 1.36, 25.57], [-7.95, 7.09, 24.18], [-3.87, 7.07, 24.62], [-1.88, 6.45, 23.23], [-5.83, 7.7, 23.21], [-3.2, 1.19, 23.22], [-4.53, 5.21, 23.25], [-3.88, 7.04, 21.89], [-7.93, 7.11, 22.24], [-6.02, 6.46, 20.86], [-1.83, 7.63, 20.88], [-3.25, 4.98, 20.94], [-4.48, 1.34, 20.8], [-3.94, 6.95, 20.07]], "largest_force_eV_per_A": 0.066}, "run_times": ["structure search with the learned potential PET-MAD and D3 (114 atoms): 228 s on 16 vCPUs (AMD EPYC).", "r²SCAN+rVV10 relaxation of a slab in our DFT code, 7 runs (54 to 114 atoms): 20 to 396 s each on 16 vCPUs (AMD EPYC, Intel Xeon).", "r²SCAN+rVV10 single point of a slab in our DFT code, 7 runs (54 to 114 atoms): 23 to 155 s each on 16 vCPUs (AMD EPYC, Intel Xeon)."]}